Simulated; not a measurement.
{"formula": "MgS2O7", "space_group": "P-1", "property": "infrared spectrum", "method": {"name": "r²SCAN, from the harmonic vibrations at Γ and the Born charges", "program": "dft", "known_error": "In our tests of r²SCAN on 200 measured infrared and Raman lines of 41 crystals, half of the frequencies were within 1.6% and nine in ten within 7%, soft ones worst, but no intensity was compared with a measurement."}, "notes": ["By symmetry, the optical modes are 27Ag, seen in Raman spectra alone; and 30Au, seen in infrared spectra alone.", "The lines are at their harmonic, transverse frequencies. Stability away from Γ wasn't calculated. Only some are described one by one, mostly the strongest. Intensities are areas, averaged over directions and for a mole of the formula as it's written. A relative one has the largest as 100, and is null where symmetry forbids the line. Only the main shares of the kinetic energy are given. A line with no motion named may still stretch bonds.", "The remaining notes are on the crystal's structure and ground state.", "The gap in r²SCAN is typically 20 to 30% too narrow, by our tests."], "values": {"infrared_active_lines": 30, "strongest_line_cm-1": 1280, "its_intensity_km_per_mol": 1062, "total_intensity_km_per_mol": 5623, "highest_polar_longitudinal_frequency_cm-1": 1382, "lines": [{"frequency_cm-1": 61, "symmetry": "Ag", "relative_intensity": null, "raman_active": true, "kinetic_energy": "O 77%, S 23%"}, {"frequency_cm-1": 295, "symmetry": "Au", "relative_intensity": 19, "raman_active": false, "kinetic_energy": "Mg 63%, O 31%"}, {"frequency_cm-1": 380, "symmetry": "Au", "relative_intensity": 20, "raman_active": false, "kinetic_energy": "O 52%, Mg 41%", "motion": "stretches Mg–O"}, {"frequency_cm-1": 745, "symmetry": "Au", "relative_intensity": 19, "raman_active": false, "kinetic_energy": "O 57%, S 42%", "motion": "stretches S–O"}, {"frequency_cm-1": 769, "symmetry": "Au", "relative_intensity": 53, "raman_active": false, "kinetic_energy": "O 82%, S 16%", "motion": "stretches S–O antisymmetrically"}, {"frequency_cm-1": 1277, "symmetry": "Au", "relative_intensity": 25, "raman_active": false, "kinetic_energy": "O 56%, S 44%", "motion": "stretches S–O antisymmetrically"}, {"frequency_cm-1": 1280, "symmetry": "Au", "relative_intensity": 100, "raman_active": false, "kinetic_energy": "O 56%, S 43%", "motion": "stretches S–O antisymmetrically"}, {"frequency_cm-1": 1300, "symmetry": "Au", "relative_intensity": 77, "raman_active": false, "kinetic_energy": "O 56%, S 44%", "motion": "stretches S–O antisymmetrically"}, {"frequency_cm-1": 1307, "symmetry": "Au", "relative_intensity": 64, "raman_active": false, "kinetic_energy": "O 56%, S 44%", "motion": "stretches S–O antisymmetrically"}, {"frequency_cm-1": 1375, "symmetry": "Ag", "relative_intensity": null, "raman_active": true, "kinetic_energy": "O 55%, S 45%", "motion": "stretches S–O antisymmetrically"}], "all_absorbing_lines_cm-1": [108, 124, 154, 164, 174, 219, 267, 271, 295, 310, 329, 347, 352, 380, 411, 461, 510, 561, 565, 592, 608, 662, 745, 769, 1087, 1137, 1277, 1280, 1300, 1307], "their_relative_intensities": [0, 0, 2, 1, 1, 3, 2, 5, 19, 13, 13, 4, 17, 20, 13, 3, 3, 5, 13, 19, 11, 3, 19, 53, 14, 10, 25, 100, 77, 64]}, "structure": {"cell": {"a": 4.911, "b": 6.982, "c": 8.237, "alpha": 92.44, "beta": 94.7, "gamma": 105.99}, "sites": [["Mg", "1a", 0, 0, 0], ["Mg", "1h", 0.5, 0.5, 0.5], ["S", "2i", 0.0043, 0.643, 0.2662], ["S", "2i", 0.3685, 0.7505, 0.811], ["O", "2i", 0.0884, 0.8077, 0.1646], ["O", "2i", 0.1578, 0.3212, 0.6025], ["O", "2i", 0.1584, 0.8591, 0.8199], ["O", "2i", 0.2169, 0.5243, 0.8622], ["O", "2i", 0.2328, 0.558, 0.3148], ["O", "2i", 0.3974, 0.1893, 0.063], ["O", "2i", 0.4467, 0.7294, 0.647]], "relaxed_in": "r²SCAN", "starting_structure": "a calculated one from the Materials Project"}, "ground_state": {"method": "r²SCAN", "program": "dft", "energy_above_hull_meV_per_atom": 0, "magnetic_order": "none"}, "notes_on_the_results": {"notes": ["The Born charges, as means over directions and each element's atoms, are 2.38 for Mg, 3.39 for S and −1.31 for O."]}, "run_times": {"this_property": ["r²SCAN DFPT Γ-point phonons, permittivity and Born charges with their ground state (20 atoms, 40 k-points): 5.7 min on 16 vCPUs (AMD EPYC)."]}}